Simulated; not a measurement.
{"material": "amorphous Bi₄₄Ge₅Te₅₁ oxide", "nominal_atomic_percent": {"Bi": 15.83, "Ge": 1.8, "O": 64.03, "Te": 18.35}, "how_its_cells_were_made": "The learned potential PET-MAD-S 1.6 cooled 6 melts of about 101 atoms (starting temperature 3500 to 4200 K) at 77 to 92 K/ps, with its pressure corrected to DFT's, to 45% of their starting temperature, and then to 300 K in a few ps. VASP, in r²SCAN+rVV10 without spin, then relaxed each glass's atoms and volume at 0 K. Springs kept the hot anions from pairing. So fast a quench leaves more disorder than a real glass has, and the composition may really crystallise or unmix.", "cell": "Number 3 of 6. One cell's values scatter about the glass's.", "atoms_in_the_cell": {"Bi": 16, "Ge": 2, "O": 64, "Te": 18}, "structure": {"method": "A learned potential's quench, last relaxed in r²SCAN+rVV10 by our DFT code.", "cubic_cell_side_angstrom": 11.891, "positions_angstrom": {"Bi": [[4.04, 10.77, 6.18], [5.43, 1.3, 4.04], [2.12, 5.36, 9.25], [10.43, 7.49, 11.15], [6.98, 0.66, 7.41], [8.18, 4.43, 0.8], [7.55, 11.87, 0.86], [5.42, 5.71, 3.13], [4.85, 9.68, 2.69], [9.65, 9.97, 8.23], [11.24, 3.49, 4.62], [1.87, 0.9, 4.55], [11.19, 9.88, 4.32], [5.21, 2.75, 9.94], [2.31, 1.26, 8.67], [11.84, 2.48, 1.25]], "Ge": [[4.99, 6.72, 6.88], [8.61, 6.8, 3.9]], "O": [[2.43, 0.25, 6.78], [3.07, 3.63, 8.08], [9.36, 0.84, 8.11], [8.9, 8.9, 0.11], [3.44, 4.36, 10.84], [9.31, 0.19, 10.9], [5.15, 0.65, 6.29], [6.17, 10.29, 4.76], [9.57, 11.6, 1.77], [4.89, 2.19, 0.15], [2.89, 8.08, 3.0], [1.06, 10.87, 4.58], [8.49, 10.54, 6.21], [1.91, 8.47, 10.53], [11.38, 5.92, 9.6], [11.29, 11.07, 7.23], [1.27, 5.54, 0.58], [6.87, 1.23, 9.96], [5.17, 0.02, 1.76], [5.13, 7.52, 5.37], [8.67, 6.25, 11.04], [3.75, 9.52, 0.67], [5.42, 7.61, 8.39], [11.34, 9.36, 9.59], [6.23, 4.86, 1.39], [1.05, 5.13, 7.22], [0.14, 1.95, 3.35], [3.72, 2.1, 2.71], [10.56, 8.6, 6.8], [7.32, 5.6, 4.06], [1.94, 5.87, 4.44], [6.6, 2.83, 7.58], [8.16, 2.21, 0.32], [1.22, 2.83, 5.91], [2.01, 2.85, 0.78], [9.38, 2.71, 3.55], [0.02, 4.38, 2.69], [3.62, 6.8, 0.24], [7.72, 1.53, 5.41], [8.35, 8.58, 4.16], [4.23, 0.97, 9.29], [0.34, 0.3, 1.0], [6.16, 5.39, 7.13], [3.57, 9.78, 8.61], [0.35, 8.06, 4.46], [8.74, 6.63, 5.87], [3.38, 6.17, 7.2], [6.89, 9.79, 1.65], [7.28, 4.2, 10.63], [5.59, 3.57, 4.98], [3.79, 11.57, 4.19], [8.98, 7.52, 8.58], [10.26, 6.15, 3.71], [11.52, 9.66, 2.15], [10.35, 3.63, 11.08], [0.93, 3.64, 9.84], [1.44, 11.28, 9.7], [10.57, 6.06, 0.9], [8.43, 7.06, 2.06], [7.46, 0.87, 2.85], [10.64, 1.48, 5.7], [8.89, 4.88, 8.44], [6.2, 10.23, 7.99], [5.84, 7.67, 2.41]], "Te": [[11.03, 4.07, 9.41], [7.03, 3.97, 6.11], [10.07, 6.78, 7.18], [7.29, 8.07, 0.92], [11.08, 1.03, 7.45], [7.31, 9.14, 5.7], [5.22, 9.29, 9.26], [2.45, 8.19, 0.59], [3.71, 1.1, 1.11], [10.97, 10.83, 0.75], [2.49, 4.31, 6.32], [2.92, 4.65, 0.73], [7.63, 5.76, 9.5], [8.95, 0.96, 4.07], [1.28, 9.56, 9.05], [8.66, 1.86, 10.37], [2.2, 7.68, 4.72], [11.73, 6.22, 2.35]]}}, "density": {"method": "The volume that VASP's r²SCAN+rVV10 gave after the learned potential's quench.", "known_error": "It was 4% from the measured density (root mean square) in 45 oxide glasses and dense films.", "g_per_cm3": 6.73}, "thermal_conductivity": {"method": "Calculated by the harmonic theory of Allen and Feldman, in r²SCAN+rVV10 without spin, by our plane-wave PAW DFT code. That relaxed the cell's atoms again at its volume, to 0.003 eV/Å, and found its force constants by perturbation theory, at 500 eV and Γ. They were interpolated to 4×4×4 wavevectors, with the long-ranged forces of the Born charges. A mode's diffusivity sums its couplings to the others by the heat flux, and we gave that sum's delta function a Gaussian's standard deviation of 0.81 meV, which is four spacings of the lower half of the modes. The modes have Bose–Einstein statistics, and the structure is frozen at every temperature. Anharmonicity, the long free paths of sound waves, any electrons' heat and a film's interfaces are left out.", "known_error": "It usually reads low, and it failed its check on films. For about 55 bulk oxide glasses at room temperature, it gave a median 0.8 of the measured value, and 0.65 to 1.1 for eight in ten. About a quarter of those were measured as diffusivities, which we multiplied by our own heat capacities. For 19 oxide and nitride films the median was 0.8 too, but that range was 0.5 to 1.6, and it predicted the changes between one laboratory's films no better than assuming none. In–Zn and In–Ga–Zn oxides read 0.45 to 0.75, and no oxide of Hf or Zr could be checked. Other temperatures are nearly unchecked, and the cold values can be much lower still, as Si₃N₄'s was at 100 K.", "cautions": ["Some of these results are doubtful; see the notes after them."], "at_300_k_w_per_m_k": 0.435, "along_x_y_and_z_at_300_k_w_per_m_k": [0.432, 0.446, 0.427], "by_temperature_w_per_m_k": {"100 K": 0.268, "150 K": 0.332, "200 K": 0.378, "250 K": 0.411, "300 K": 0.435, "400 K": 0.466, "500 K": 0.484, "600 K": 0.495}, "notes_on_the_results": {"cautions": ["In this cell, some interpolated modes away from Γ are imaginary, and are left out."]}}, "dielectric_response": {"method": "Perturbation theory in r²SCAN+rVV10 by our DFT code, on a shifted 2×2×2 mesh, with the ions' part from the harmonic modes at Γ. One soft mode can dominate that part in a cell.", "known_error": "These weren't themselves checked against measurements. In 356 oxide cells both constants were a median 2% above those of a method in VASP, whose static constant erred by about 25% against measured oxides. That one was 1.6 to 1.8 times too high for five of nine films with much La or Zr, and only 0.4 to 0.6 of the four highest measured constants, those of Nb₂O₅, SrTa₂O₆, LaLuO₃ and a bismuth borate.", "electronic_dielectric_constant": 4.62, "static_dielectric_constant": 22.4, "mean_born_charges_e": {"Bi": 4.24, "Ge": 4.05, "O": -2.27, "Te": 3.85}}, "run_times": ["r²SCAN+rVV10 relaxation, perturbation theory with a field and Allen–Feldman sums in our DFT code (100 atoms): 880 s on 16 vCPUs (AMD EPYC)."]}